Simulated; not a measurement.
{"formula": "Ba2InUS6", "space_group": "P2_1/c", "property": "band gap", "method": {"name": "HSE06, without phonons or spin–orbit coupling", "program": "dft", "known_error": "We have no test on such magnets, and in our tests on four magnetic dioxides of actinides HSE06 missed the measured gap by 0.3 eV on average."}, "notes": ["HSE06's band edges were sought on its k-mesh, at points where the ground state's bands lie at or near their edges, and where its own levels pointed to a narrower gap. So a place that symmetry doesn't fix is usually taken from those bands, and is only rough.", "Spin–orbit coupling, which is left out, splits a partly filled f shell, and may change this gap markedly.", "Coordinates of k are in the reciprocal axes of the conventional cell.", "The remaining notes are on the crystal's structure and ground state.", "A partly filled 5f shell has several states in r²SCAN, and a calculation can end in one that is up to 0.1 eV per atom above the lowest, with another gap and another ranking of the magnetic orders.", "The ground state's moments on uranium are the spins alone, without the orbital moments that spin–orbit coupling brings. The real moments on uranium, and their order, may be quite different, or they may vanish.", "r²SCAN puts the filled 5f levels of uranium too high and the empty ones too low, so the real gap may be much wider than r²SCAN's.", "r²SCAN+rVV10 can choose the wrong magnetic order, or give one to a crystal that really has none."], "values": {"band_gap_eV": 2.18, "gap_type": "indirect", "valence_top_at": "near k = (0.33, 0.33, −0.33)", "conduction_bottom_at": "zone-boundary point k = (0, 0.5, 0)", "least_direct_gap_eV": 2.31, "least_direct_gap_at": "zone-boundary point k = (0.5, 0, −0.5)", "band_gap_with_spin_orbit_eV": null}, "structure": {"cell": {"a": 7.095, "b": 7.252, "c": 12.356, "beta": 124.79}, "sites": [["Ba", "4e", 0.2339, 0.0569, 0.7482], ["In", "2a", 0, 0, 0], ["U", "2d", 0.5, 0, 0.5], ["S", "4e", 0.1676, 0.2049, 0.4621], ["S", "4e", 0.2585, 0.7056, 0.4622], ["S", "4e", 0.3238, 0.0076, 0.2501]], "relaxed_in": "r²SCAN+rVV10", "starting_structure": "a calculated one from the Alexandria database"}, "ground_state": {"method": "r²SCAN+rVV10", "program": "dft", "energy_above_hull_meV_per_atom": 0, "band_gap_eV": 1.1, "band_gap_with_spin_orbit_eV": 0.98, "magnetic_order": "antiferromagnetic"}, "notes_on_the_results": {"notes": ["HSE06 with spin–orbit coupling isn't set up here for magnets. The change that the coupling makes in r²SCAN+rVV10 would leave a gap of 2.06 eV, but what it does to this partly filled shell there needn't hold in HSE06."]}, "run_times": {"this_property": ["HSE06 single point with band energies (20 atoms, 18 k-points, bands at 6 k-points, spin-polarised): 21 min on 16 vCPUs (Intel Xeon).", "HSE06 single point with band energies (20 atoms, 18 k-points, bands at 6 k-points, spin-polarised): 8.2 min on 32 vCPUs (Intel Xeon).", "PBEsol+U single point, 2 runs (20 atoms, 4 k-points, spin-polarised): 40 to 41 s each on 4 vCPUs (Intel Xeon).", "PBEsol+U search for the lowest filling of the orbitals (20 atoms, 4 k-points, spin-polarised, light settings): 44 s on 4 vCPUs (Intel Xeon).", "Together these used 10 vCPU-hours."]}}